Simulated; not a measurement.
{"formula": "SrSnSe2", "space_group": "Pmc2_1", "property": "band gap under pressure", "method": {"name": "r²SCAN+rVV10, from cells of slightly less and more volume with the shape and atoms relaxed, at 0 K", "program": "dft", "known_error": "In our tests of r²SCAN on nine mostly stiff crystals without moments, the gap's dE/d ln V was on average 1.0 eV from the measured one and its dE/dP 7 meV per GPa, though a soft crystal's error per GPa can be many times that."}, "notes": ["The slopes leave out spin–orbit coupling, which can change them."], "caution": "Some of these results are doubtful; see the notes after them.", "structure": {"cell": {"a": 4.403, "b": 4.271, "c": 11.829}, "sites": [["Sr", "2a", 0, 0.2095, 0], ["Sn", "2b", 0.5, 0.3501, 0.2345], ["Se", "2a", 0, 0.241, 0.7266], ["Se", "2b", 0.5, 0.2902, 0.4545]], "relaxed_in": "r²SCAN+rVV10", "starting_structure": "a calculated one from the Open Quantum Materials Database"}, "values": {"gap_slope_with_pressure_meV_per_GPa": null, "gap_slope_with_log_volume_eV": null, "least_direct_gap_slope_with_log_volume_eV": null, "hydrostatic_bulk_modulus_GPa": 37.8}, "ground_state": {"method": "r²SCAN+rVV10", "program": "dft", "energy_above_hull_meV_per_atom": 17, "band_gap_eV": 0.52, "band_gap_with_spin_orbit_eV": 0.51, "magnetic_order": "none"}, "notes_on_the_results": {"notes": ["With 2% less and more volume (steps of 0.02 in ln V), and the shape and atoms relaxed, the pressure changes by +0.81 and −0.70 GPa, which is a bulk modulus of 37.8 GPa. Each 1% of volume changes a by 0.12%, b by 0.46% and c by 0.42%.", "The r²SCAN+rVV10 gap changes by −45 meV when squeezed and by +30 meV when stretched. Those make no single slope. The squeezed side alone gives a dE/d ln V of 2.26 eV and the stretched side 1.50, and neither counts as a result.", "The least direct gap changes by 0 meV when squeezed and by −12 meV when stretched. Those make no single slope. The squeezed side alone gives a dE/d ln V of −0.01 eV and the stretched side −0.60, and neither counts as a result.", "The remaining notes are on the crystal's structure and ground state.", "At its size, the gap in r²SCAN+rVV10 is typically 20 to 40% too narrow, by our tests, and can be under half the real one."]}, "run_times": {"this_property": ["r²SCAN+rVV10 relaxation in a fixed cell, 6 runs (8 atoms, 196 k-points): from 11 s (4 steps) to 49 s (5 steps) on 16 vCPUs, summing to 2.2 min.", "r²SCAN+rVV10 single point with band energies, 3 runs (8 atoms, 100 k-points): from 25 s (bands at 38 k-points) to 29 s (bands at 50 k-points) on 4 vCPUs (Intel Xeon), summing to 81 s.", "Together these used 40 vCPU-minutes."]}}